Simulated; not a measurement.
{"formula": "NaTl5Cl6", "space_group": "C2/m", "property": "electric field gradients and quadrupole couplings", "method": {"name": "r²SCAN+rVV10", "program": "dft", "known_error": "In our tests on 74 crystals, 83 quadrupole couplings of various elements lay typically 10% from the measured ones, and within 25% four times in five, though small ones can be far off."}, "notes": ["The gradients are for atoms at rest. Vzz is the tensor's principal value of largest size. A coupling is the size of eQVzz/h, for the isotope's tabulated quadrupole moment Q (Stone, IAEA, INDC(NDS)-0833, 2021). A site's number counts its element's sites in the structure's order.", "Spin–orbit coupling is left out, which can move the gradients at and beside Tl. In our tests it moved some heavy elements' by next to nothing, and Bi's in Bi₂Se₃ by over half.", "We haven't compared a gradient at Tl1, Tl2 and Tl3 with measurement, so the known error doesn't cover it.", "The remaining notes are on the crystal's structure and ground state.", "Without spin–orbit coupling, the gap in r²SCAN+rVV10 of a halide of Tl or Pb is typically about 10% too narrow.", "With spin–orbit coupling a gap in r²SCAN+rVV10 is usually too narrow, so it needn't be nearer the real one than the gap without."], "caution": "Some of these results are doubtful; see the notes after them.", "values": {"sites": {"Na": {"Vzz_1e21_V_per_m2": 0.52, "asymmetry": 0.16, "isotope": "23Na", "quadrupole_coupling_size_MHz": 1.32, "highest_NQR_line_MHz": 0.662}, "Tl1": {"Vzz_1e21_V_per_m2": -7.66, "asymmetry": 0.33}, "Tl2": {"Vzz_1e21_V_per_m2": 3.39, "asymmetry": 0.93}, "Tl3": {"Vzz_1e21_V_per_m2": 3.49, "asymmetry": 0.53}, "Cl1": {"Vzz_1e21_V_per_m2": -1.02, "asymmetry": 0.61, "Vzz_axis": "along its bonds to Na and Tl", "isotope": "35Cl", "quadrupole_coupling_size_MHz": 2.02, "highest_NQR_line_MHz": 1.07}, "Cl2": {"Vzz_1e21_V_per_m2": -1.32, "asymmetry": 0.39, "Vzz_axis": "towards a neighbouring Na", "isotope": "35Cl", "quadrupole_coupling_size_MHz": 2.61, "highest_NQR_line_MHz": 1.34}}}, "structure": {"cell": {"a": 7.773, "b": 12.93, "c": 7.562, "beta": 108.54}, "sites": [["Na", "2a", 0, 0, 0], ["Tl", "2d", 0, 0.5, 0.5], ["Tl", "4g", 0, 0.3379, 0], ["Tl", "4h", 0, 0.177, 0.5], ["Cl", "4i", 0.2163, 0, 0.7409], ["Cl", "8j", 0.2219, 0.1514, 0.223]], "relaxed_in": "r²SCAN+rVV10", "starting_structure": "a calculated one from the Alexandria database"}, "ground_state": {"method": "r²SCAN+rVV10", "program": "dft", "energy_above_hull_meV_per_atom": 39, "magnetic_order": "none"}, "notes_on_the_results": {"notes": ["By Löwdin's projections, Cl1's p orbital along the axis of Vzz holds 1.87 electrons, and the two across it 1.81 each on average; Cl2's p orbital along the axis of Vzz holds 1.87 electrons, and the two across it 1.81 each on average. These counts move charge from anions to cations, so they compare only between sites with like neighbours, and to about 0.03 electron. In our tests an imbalance of under 0.2 electron followed the gradient poorly.", "Where the asymmetry is near 1, Vzz's sign and axis say little."]}, "run_times": {"this_property": ["r²SCAN+rVV10 single point with electric field gradients (12 atoms, 5×5×5 k-mesh): 7 s on 16 vCPUs (Intel Xeon).", "r²SCAN+rVV10 single point (12 atoms, 5×5×5 k-mesh): 13 s on 16 vCPUs (Intel Xeon).", "Together these used 5.3 vCPU-minutes."]}}